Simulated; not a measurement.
{"formula": "Cu2FeSiS4", "space_group": "I-42m", "property": "relaxed structure and formation energy", "method": {"name": "r²SCAN", "program": "dft", "known_error": "On compounds other than oxides and halides in our tests, it missed measured formation enthalpies by 0.06 eV per atom and volumes by 1.6% on average. Its competing phases and elements may have used any of our builds. Put on one zero, their energies agreed within 0.13 meV per atom in nine of ten, but about one magnetic run in fifty ended in another state."}, "notes": ["A learned potential took the relaxation's first steps, and DFT finished it. No distortion of lower symmetry was looked for, except any that an order of spins or orbitals brings, so the crystal may be unstable against one.", "The hull is built from a list of measured and predicted phases of these elements, in the same method. Most of those were relaxed by a learned potential and then loosely by DFT, which in a few left the potential's cell as it was.", "In our tests the cohesive energies of 22 transition metals missed by 0.4 eV per atom on average, and a compound carries its elements' errors in proportion.", "Its gap is called direct or indirect in the zone of the magnetic cell, which is twice as large as the crystal's primitive cell and folds its bands.", "r²SCAN can choose the wrong magnetic order, or give one to a crystal that really has none."], "caution": "Some of these results are doubtful; see the notes after them.", "structure": {"cell": {"a": 5.263, "c": 10.304}, "sites": [["Cu", "4d", 0, 0.5, 0.25], ["Fe", "2a", 0, 0, 0], ["Si", "2b", 0, 0, 0.5], ["S", "8i", 0.2349, 0.2349, 0.378]], "relaxed_in": "r²SCAN", "before_relaxation": {"source": "a calculated one from the Alexandria database", "space_group": "I-42m", "cell": {"a": 5.264, "c": 10.424}, "sites": [["Cu", "4d", 0, 0.5, 0.25], ["Fe", "2a", 0, 0, 0], ["Si", "2b", 0, 0, 0.5], ["S", "8i", 0.2378, 0.2378, 0.3789]]}}, "values": {"formation_energy_eV_per_atom": -0.579, "energy_above_hull_meV_per_atom": 0, "cohesive_energy_eV_per_atom": 4.2, "band_gap_eV": 0.86, "gap_is_direct": true, "least_direct_gap_eV": 0.86, "density_g_per_cm3": 3.95, "volume_Å3_per_atom": 17.84, "magnetic_order": "antiferromagnetic", "kind_of_order_is_decided_in_this_method": true, "net_moment_μB_per_formula_unit": 0.0, "dimensions_of_bonding": 3, "is_polar": false, "nearest_neighbours_Å": {"Si–S": 2.15, "Cu–S": 2.28, "Fe–S": 2.34}, "neighbours": {"Cu": "4 S at 2.28 Å [CuS₄ tetrahedron]", "Fe": "4 S at 2.34 Å [FeS₄ tetrahedron, angles 107 to 115°]", "Si": "4 S at 2.15 Å [SiS₄ tetrahedron]", "S": "1 Si at 2.15 Å, 2 Cu at 2.28 Å and 1 Fe at 2.34 Å"}, "shortest_distances_of_other_pairs_Å": {"Cu–Fe": 3.68, "Cu–Si": 3.68, "Cu–Cu": 3.72, "Fe–Si": 3.72}, "lowest_mixture_of_other_formulas": [{"formula": "Cu5Si2S7", "space_group": "C2", "share_of_atoms": 0.547, "formation_energy_eV_per_atom": -0.55, "structure_is_by_analogy": true}, {"formula": "CuFe2S3", "space_group": "Pnma", "share_of_atoms": 0.328, "formation_energy_eV_per_atom": -0.56, "structure_is_from": "the Materials Project"}, {"formula": "SiS2", "space_group": "Ibam", "share_of_atoms": 0.094, "formation_energy_eV_per_atom": -0.759, "structure_is_from": "the Materials Project"}, {"formula": "FeSi", "space_group": "P2_13", "share_of_atoms": 0.031, "formation_energy_eV_per_atom": -0.276, "structure_is_from": "the Materials Project"}], "energy_above_that_mixture_meV_per_atom": -15}, "measured": ["Measured on Cu2FeSiS4 (orthorhombic, Pmn21): density 3.85 g/cm³ (calculated from X-ray cell)."], "notes_on_the_results": {"notes": ["Through its 4 S, Cu shares corners with 4 Cu (Cu–S–Cu 109°), 4 Fe and 4 Si. Through its 4 S, Fe shares corners with 8 Cu and 4 Si. Through its 4 S, Si shares corners with 8 Cu and 4 Fe.", "The formation energy is relative to fcc Cu, ferromagnetic bcc Fe, diamond Si and orthorhombic S₈.", "The Cu₅Si₂S₇ in the mixture lies 8 meV per atom below a measured form, which is in space group Cc (COD 2107232).", "Another structure of this formula, one from the Materials Project in space group Pmn2_1, lies 8 meV per atom above the crystal.", "Without a U, the gap in r²SCAN of a compound with moments on an open d shell can be several times too narrow."]}, "run_times": {"relaxation_and_ground_state": ["The learned potential PET-OMat, first guess at the structure, which DFT may not use (8 atoms): 12 s on 4 vCPUs (AMD EPYC).", "r²SCAN single point, 8 runs: from 6 s (8 atoms, 147 k-points, light settings) to 21 s (16 atoms, 64 k-points, spin-polarised, light settings) on 4 vCPUs (AMD EPYC), summing to 1.7 min.", "r²SCAN single point, 2 runs (16 atoms, spin-polarised): 9 s (64 k-points, light settings) and 17 s (128 k-points) on 16 vCPUs (AMD EPYC).", "r²SCAN relaxation (8 atoms, 147 k-points, spin-polarised, 5 steps): 18 s on 4 vCPUs (AMD EPYC).", "r²SCAN single point with band energies, 2 runs (16 atoms, 128 k-points, spin-polarised): 24 s (bands at 47 k-points) and 49 s (bands at 143 k-points) on 16 vCPUs (AMD EPYC).", "Together these used 35 vCPU-minutes."]}}